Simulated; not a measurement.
{"formula": "BaCaBi", "space_group": "P4/nmm", "property": "orbital make-up of the electronic states", "method": {"name": "r²SCAN+rVV10, with Löwdin's projections of the states", "program": "our DFT code", "known_error": "In our tests on 61 crystals, our DFT code and VASP agreed within 0.05 eV on a centre and 1 point on a share nine times in ten, but another choice of orbitals often changes a share by 10 to 60% of itself, and typically moves a centre by 0.1 eV, or by 0.3 for an early metal's d and 0.7 for a metal's p."}, "notes": ["Our DFT code projects the states on free atoms' orbitals, made orthogonal by Löwdin's method, and our own script averages over energy, so counts and shares are approximate.", "A shell's centre is the mean energy of the middle 80% of its filled states, over all its element's atoms, and its marks are the means around their 10% and 90% points. Its count includes its share of the bonds, so a formally empty shell has one too.", "Energies are from the Fermi level, and states are counted down to −17 eV. A shell may have gaps between its marks, so its centre is a mean and needn't be a level. Weight in a distant band can pull a mark far out, and the centre too.", "Densities of states are of both spins, and are converged to about 5%, except beside narrow peaks and in dips. Those at the Fermi level are averaged over about 0.1 eV, so beside a steep edge they take in its tail.", "The rest of the states lies in shells that aren't named, such as most elements' outer s, or in no orbital, as between the atoms. Most metals' empty p shells aren't projected on, so their neighbours' counts and shares take in part of that weight.", "The empty d shells of Ba and Ca are projected on for the shares, and not for the counts.", "The d shells of Ba and Ca are wide enough to take in part of the neighbours' states, so their weight at the Fermi level can be too high.", "These states are calculated without spin–orbit coupling, which would split Ba 5p and Bi 6p."], "caution": "The crystal's structure or ground state is in some doubt; see the notes after the results.", "structure": {"origin_choice": 2, "cell": {"a": 5.005, "c": 9.263}, "sites": [["Ba", "2c", 0.25, 0.25, 0.3528], ["Ca", "2a", 0.75, 0.25, 0], ["Bi", "2c", 0.25, 0.25, 0.7563]], "relaxed_in": "r²SCAN+rVV10", "starting_structure": "a calculated one from the Alexandria database"}, "values": {"filled_shells": {"Ba 5p": {"electrons_per_atom": 6.0, "centre_eV": -14.55, "lower_mark_eV": -14.7, "upper_mark_eV": -14.4}, "Bi 6s": {"electrons_per_atom": 1.8, "centre_eV": -10.82, "lower_mark_eV": -11.0, "upper_mark_eV": -10.4}, "Bi 6p": {"electrons_per_atom": 4.8, "centre_eV": -2.35, "lower_mark_eV": -3.3, "upper_mark_eV": -1.7}}, "states_at_the_fermi_level_per_eV_per_atom": 0.33, "mean_states_per_eV_per_atom_in_ranges_from_the_fermi_level": {"−1.5 to 0 eV": 0.23, "−0.3 to 0 eV": 0.32, "0 to 0.3 eV": 0.43, "0 to 1.5 eV": 0.88}, "shares_at_the_fermi_level_percent": {"Ba 5d": 65, "Ca 3d": 12, "Bi 6p": 9, "Bi 6s": 1, "the rest": 13}, "states_at_the_fermi_level_per_eV_per_atom_of_its_element": {"Ba 5d": 0.65, "Ca 3d": 0.12, "Bi 6s": 0.01, "Bi 6p": 0.087}}, "ground_state": {"method": "r²SCAN+rVV10", "program": "our DFT code", "energy_above_hull_meV_per_atom": 70, "magnetic_order": "ferromagnetic", "kind_of_order_is_decided_in_this_method": false}, "notes_on_the_results": {"notes": ["Within 1.5 eV of the Fermi level the density of states, per eV and atom and averaged over about 0.1 eV, is highest (1.33) at +1.35 eV. Unaveraged, it is under 0.002, as in a gap or a very light band, from about −1.29 to −0.99 eV.", "The remaining notes are on the crystal's structure and ground state.", "The crystal lies 70 meV per atom above another structure of this formula, one from OQMD in space group I4/mmm.", "The magnetic order is undecided, since the lowest states are too close to rank with confidence. DFT often gives a metal weak moments that the real one lacks, so this one's may not be real."]}, "run_times": {"this_property": ["Our DFT code, r²SCAN+rVV10 single point with density of states, 2 runs (6 atoms, 196 k-points, 1,183-point k-mesh for the density of states, spin-polarised): 35 to 61 s each on 16 vCPUs (Intel Xeon).", "Of these, the runs added for the analysis of the shells (methods run: r²SCAN+rVV10) used 16 vCPU-minutes.", "Of these, the runs added for the analysis of the Fermi level (methods run: r²SCAN+rVV10) used 9.3 vCPU-minutes.", "A calculation may also rest on runs that weren't added for it."]}}